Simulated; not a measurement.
{"formula": "LaMoO4", "space_group": "C2/c", "property": "orbital make-up of the electronic states", "method": {"name": "r²SCAN+U (U = 2.7 eV on Mo), with Löwdin's projections of the states", "program": "our DFT code", "known_error": "In our tests on eleven compounds of Cr to Ni, VASP's U, which acts on other orbitals than our DFT code's, gave the d states 1 to 9 points more of the valence edge, in one made the lowest empty state another band's, and moved the d states' centre up by up to 0.4 eV and the anion's p down by up to 0.6 in the five where those were compared, while another choice of orbitals often changes a share by 10 to 60% of itself."}, "notes": ["Our DFT code projects the states on free atoms' orbitals, made orthogonal by Löwdin's method, and our own script averages over energy, so counts and shares are approximate.", "A shell's centre is the mean energy of the middle 80% of its filled states, over all its element's atoms, and its marks are the means around their 10% and 90% points. Its count includes its share of the bonds, so a formally empty shell has one too.", "What a shell has below the lowest energy that is counted, as in the 2s bands of N, O and F, is left out, so its count can be short.", "Energies are from the valence-band top, and states are counted down to −12 eV. A shell may have gaps between its marks, so its centre is a mean and needn't be a level. Weight in a distant band can pull a mark far out, and the centre too.", "The U lowers the filled states of the shell that it acts on and raises the empty ones, so these figures depend on its size.", "The shares of the highest filled and the lowest empty state are means over any states that are degenerate with them. Those within 0.3 eV can differ, since a flatter band nearby can outweigh that state.", "The rest of the states lies in shells that aren't named, such as most elements' outer s, or in no orbital, as between the atoms. Most metals' empty p shells aren't projected on, so their neighbours' counts and shares take in part of that weight.", "The d shell of La is wide enough to take in part of the neighbours' states, so its weight in the filled states can be too high.", "The f shell of La is empty in the free atom, so its count is mixed in from other states, and its weight in the filled states depends much on the projection.", "The remaining notes are on the crystal's structure and ground state.", "The gap in r²SCAN+U may be too narrow, but a U on Mo or W can also open a gap in a crystal that is really a metal.", "r²SCAN+U can choose the wrong magnetic order, or give one to a crystal that really has none.", "A U can give moments to a compound with one d electron that really has none, as it does the metal SrVO₃, and VO₂, whose ions really pair."], "caution": "The crystal's structure or ground state is in some doubt; see the notes after the results.", "structure": {"cell": {"a": 7.212, "b": 11.55, "c": 5.153, "beta": 129.7}, "sites": [["La", "4e", 0, 0.1333, 0.25], ["Mo", "4e", 0, 0.5966, 0.25], ["O", "8f", 0.1382, 0.2985, 0.6447], ["O", "8f", 0.2297, 0.4655, 0.187]], "relaxed_in": "r²SCAN+U (U = 2.7 eV on Mo)", "starting_structure": "a calculated one from the Alexandria database"}, "values": {"filled_shells": {"La 5d": {"electrons_per_atom": 1.1, "centre_eV": -4.46, "lower_mark_eV": -6.1, "upper_mark_eV": -2.4}, "La 4f": {"electrons_per_atom": 0.2, "centre_eV": -3.45, "lower_mark_eV": -5.3, "upper_mark_eV": -1.5}, "Mo 4d": {"electrons_per_atom": 3.5, "centre_eV": -4.93, "lower_mark_eV": -6.3, "upper_mark_eV": -0.8}, "O 2p": {"electrons_per_atom": 4.8, "centre_eV": -3.85, "lower_mark_eV": -5.9, "upper_mark_eV": -2.3}}, "shares_within_0.3_eV_of_the_valence_band_top_percent": {"Mo 4d": 47, "O 2p": 43, "La 5d": 4, "La 4f": 2, "the rest": 4}, "shares_within_0.3_eV_of_the_conduction_band_bottom_percent": {"Mo 4d": 63, "O 2p": 19, "La 5d": 12, "La 4f": 2, "the rest": 5}, "shares_of_the_highest_filled_state_percent": {"Mo 4d": 47, "O 2p": 44, "La 5d": 4, "La 4f": 2, "the rest": 2}, "shares_of_the_lowest_empty_state_percent": {"Mo 4d": 66, "La 5d": 17, "O 2p": 12, "La 4f": 1, "the rest": 4}}, "ground_state": {"method": "r²SCAN+U", "program": "our DFT code", "energy_above_hull_meV_per_atom": 10, "magnetic_order": "antiferromagnetic"}, "notes_on_the_results": {"notes": ["The remaining notes are on the crystal's structure and ground state.", "Learned potentials relaxed some other structures of this formula and put them higher, and DFT didn't calculate them, so one may still be lower.", "The electrons with a U may settle in several states, and this is the lowest that a search found in this cell.", "A U works against bonds between atoms of Mo or W, and favours moments in their place: in our tests with r²SCAN, it removed the pairs of MoO₂'s measured structure, and took the real La₂Mo₂O₇ from 9 to 67 meV per atom above the hull. Here such atoms have moments and lie near enough to bond, so those moments, the structure and any gap may be false, and the crystal may seem more stable than it is."]}, "run_times": {"this_property": ["Our DFT code, r²SCAN+U single point with density of states (24 atoms, 60 k-points, 594-point k-mesh for the density of states, spin-polarised): 3.0 min on 16 vCPUs (Intel Xeon)."]}}